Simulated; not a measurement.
{"formula": "SrP3", "space_group": "C2/m", "property": "large polarons", "method": {"name": "r²SCAN, by Fröhlich's model and Feynman's solution of it, from the band masses, the Born charges and the vibrations at Γ", "program": "dft", "known_error": "In our tests on six simple semiconductors and halides, the electrons' coupling lay within 20% of the value that follows from measurements in five (listed by Devreese, arXiv:cond-mat/0004497) and was half of it in CuCl (whose measured phonon we took from memory), and holes, edges of d or f bands and compounds of Pb, Bi or Po weren't tested."}, "notes": ["Masses are in electron masses, at the polar phonons' energy from each band edge, and α is the Fröhlich coupling. The model leaves out short-range forces, which can trap a carrier whatever its α.", "Here k is in the reciprocal vectors of the cell that is given."], "caution": "Some of these results are doubtful; see the notes after them.", "values": {"electron_frohlich_coupling": 0.647, "electron_polaron_binding_meV": 14, "electron_polaron_mass_m_e": 0.46, "hole_frohlich_coupling": null, "hole_polaron_binding_meV": null, "hole_polaron_mass_m_e": null, "mean_longitudinal_polar_phonon_meV": 21}, "structure": {"cell": {"a": 11.533, "b": 7.442, "c": 8.612, "beta": 103.82}, "sites": [["Sr", "4i", 0.0423, 0, 0.2401], ["Sr", "4i", 0.2933, 0, 0.7234], ["P", "4i", 0.3275, 0, 0.3396], ["P", "4i", 0.4154, 0, 0.1338], ["P", "8j", 0.0976, 0.263, 0.5235], ["P", "8j", 0.1513, 0.2476, 0.987]], "relaxed_in": "r²SCAN", "starting_structure": "a calculated one from the Materials Project"}, "ground_state": {"method": "r²SCAN", "program": "dft", "energy_above_hull_meV_per_atom": 0, "magnetic_order": "none"}, "notes_on_the_results": {"notes": ["ε∞ is 9.59 and ε₀ is 14.7, and 1/ε∞ − 1/ε₀, as a mean over directions, is 0.0362. The longitudinal polar modes that screen most lie between 13 and 31 meV.", "Electrons, at Γ: the conductivity mass is 0.40, and α uses ⟨√m⟩² = 0.48. Summed over the polar modes, α is 0.65, and with a mean phonon of 21 meV the length √(ħ/2mω) is 19.3 Å. The polaron is bound by 13.8 meV, and its mass is 0.46. With the band's anisotropy, the coupling is taken to add to the polaron's mass as α = 0.80 would in a round band. By direction and band, the masses run from about 0.20 to 1.5 or more, so one mass stands for them only roughly. Another valley at the zone-boundary point k = (1, 0, −0.5), 0.08 eV further from the gap, is left out.", "Holes, at Γ: the conductivity mass is 0.54, and α uses ⟨√m⟩² = 0.89. Summed over the polar modes, α is 0.88, and with a mean phonon of 21 meV the length √(ħ/2mω) is 14.2 Å. The polaron is bound by 18.7 meV, and its mass is 0.71. With the band's anisotropy, the coupling is taken to add to the polaron's mass as α = 1.45 would in a round band. By direction and band, the masses run from about 0.20 to 13 or more, so one mass stands for them only roughly. None of these numbers for the holes counts as a value, since in r²SCAN another valley at a point near k = (0.58, 0, −0.15), or a flat stretch of the band, lies within 0.05 eV of their edge, and the model leaves that out.", "With so narrow a calculated gap, ε∞ and a light band's mass can be far off, and the polarons' values with them.", "The remaining notes are on the crystal's structure and ground state.", "At its size, the gap in r²SCAN is typically 20 to 40% too narrow, by our tests, and can be under half the real one."]}, "run_times": {"this_property": ["r²SCAN DFPT Γ-point phonons, permittivity and Born charges with their ground state (16 atoms, 128 k-points, further k-points of its own for the field's response): 3.6 min on 16 vCPUs (AMD EPYC).", "r²SCAN single point with band energies, 6 runs (16 atoms, 72 k-points): from 6 s (bands at 11 k-points) to 12 s (bands at 105 k-points) on 16 vCPUs (AMD EPYC), summing to 54 s.", "Together these used 73 vCPU-minutes."]}}